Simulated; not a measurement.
{"formula": "Ca5YPt6", "space_group": "Cmmm", "property": "orbital make-up of the electronic states", "method": {"name": "r²SCAN, with Löwdin's projections of the states", "program": "our DFT code", "known_error": "In our tests on 61 crystals, our DFT code and VASP agreed within 0.05 eV on a centre and 1 point on a share nine times in ten, but another choice of orbitals often changes a share by 10 to 60% of itself, and typically moves a centre by 0.1 eV, or by 0.3 for an early metal's d and 0.7 for a metal's p."}, "notes": ["Our DFT code projects the states on free atoms' orbitals, made orthogonal by Löwdin's method, and our own script averages over energy, so counts and shares are approximate.", "A shell's centre is the mean energy of the middle 80% of its filled states, over all its element's atoms, and its marks are the means around their 10% and 90% points. Its count includes its share of the bonds, so a formally empty shell has one too.", "Energies are from the Fermi level, and states are counted down to −12 eV, or −17 for Y 4d. A shell may have gaps between its marks, so its centre is a mean and needn't be a level. Weight in a distant band can pull a mark far out, and the centre too.", "Densities of states are of both spins, and are converged to about 5%, except beside narrow peaks and in dips. Those at the Fermi level are averaged over about 0.1 eV, so beside a steep edge they take in its tail.", "The empty d shell of Ca is projected on for the shares, and not for the counts.", "The d shells of Ca and Y are wide enough to take in part of the neighbours' states, so their weight in the filled states and at the Fermi level can be too high.", "These states are calculated without spin–orbit coupling, which would split Pt 5d."], "caution": "Some of these results are doubtful; see the notes after them.", "values": {"filled_shells": {"Y 4d": {"electrons_per_atom": 2.1, "centre_eV": -3.17, "lower_mark_eV": -4.4, "upper_mark_eV": -0.9}, "Pt 5d": {"electrons_per_atom": 9.4, "centre_eV": -2.82, "lower_mark_eV": -3.8, "upper_mark_eV": -1.8}}, "states_at_the_fermi_level_per_eV_per_atom": 0.18, "mean_states_per_eV_per_atom_in_ranges_from_the_fermi_level": {"−1.5 to 0 eV": 0.37, "−0.3 to 0 eV": 0.16, "0 to 0.3 eV": 0.28, "0 to 1.5 eV": 0.45}, "shares_at_the_fermi_level_percent": {"Ca 3d": 27, "Pt 5d": 22, "Y 4d": 11, "the rest": 40}, "states_at_the_fermi_level_per_eV_per_atom_of_its_element": {"Ca 3d": 0.12, "Y 4d": 0.24, "Pt 5d": 0.081}}, "structure": {"cell": {"a": 4.904, "b": 14.717, "c": 6.954}, "sites": [["Ca", "2a", 0, 0, 0], ["Ca", "4i", 0, 0.3337, 0], ["Ca", "4j", 0, 0.3292, 0.5], ["Y", "2d", 0, 0, 0.5], ["Pt", "4l", 0, 0.5, 0.2645], ["Pt", "8n", 0, 0.1612, 0.2523]], "relaxed_in": "r²SCAN", "starting_structure": "a calculated one from the Alexandria database"}, "ground_state": {"method": "r²SCAN", "program": "our DFT code", "energy_above_hull_meV_per_atom": 27, "magnetic_order": "none"}, "notes_on_the_results": {"notes": ["Within 1.5 eV of the Fermi level the density of states, per eV and atom and averaged over about 0.1 eV, is highest (0.59) at the lower end of that range. Within 1.5 eV of the Fermi level it is lowest (0.15) at −0.30 eV.", "The rest of the states lies in shells that aren't named, such as most elements' outer s, or in no orbital, as between the atoms. At the Fermi level it is so large that the named shells are a poor description. Most metals' empty p shells aren't projected on, so their neighbours' counts and shares take in part of that weight."]}, "run_times": {"this_property": ["Our DFT code, r²SCAN single point with density of states, 2 runs (12 atoms, 320 k-points, 1,960-point k-mesh for the density of states): 60 to 67 s each on 16 vCPUs (AMD EPYC).", "Of these, the runs added for the analysis of the shells (methods run: r²SCAN) used 16 vCPU-minutes.", "Of these, the runs added for the analysis of the Fermi level (methods run: r²SCAN) used 18 vCPU-minutes.", "A calculation may also rest on runs that weren't added for it."]}}